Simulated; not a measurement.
{"formula": "La6Au3N2", "space_group": "I4/mmm", "property": "optical response and colour of a metal", "method": {"name": "r²SCAN", "program": "dft", "known_error": "In our tests on 21 metals, its reflectance near 633 nm missed the measured one by 4 percentage points in the median, but by 19 to 28 in copper, TiN and AuAl₂, and in an earlier test by 38 in VN."}, "notes": ["The spectrum is that of independent particles, without local fields or spin–orbit coupling. The free electrons' damping isn't calculated, but taken as 0.1 eV. The transitions between bands are smeared by 0.1 eV, and their lifetimes, which would smooth peaks and dips, are left out.", "A reflectance is a flat surface's at normal incidence, and the colour is that of its mirror reflection in daylight. They and ε are means over polarisations. The film is free-standing and has that mean ε, and the sunlight is AM1.5G. The sphere is far smaller than the wavelength, and a value for a range is a mean over photon energy.", "r²SCAN puts the filled d bands of Au too high, so any transitions from them begin too low, in a true metal by some tenths of an eV. r²SCAN misplaces the f levels of La, so the transitions from or to them are unreliable.", "The lowest plasmon is taken as the first energy at which ε₁ rises through zero with an ε₂ under 2, or under 5 if that zero is sharp. The strongest peak of energy loss can lie far higher. Over 8 eV ε₁ often grazes zero, so the plasmon can be many eV wide, and another zero could have counted. Its energy hasn't been tested against measurement."], "structure": {"cell": {"a": 4.943, "c": 24.357}, "sites": [["La", "4e", 0, 0, 0.299], ["La", "8g", 0, 0.5, 0.0841], ["Au", "2a", 0, 0, 0], ["Au", "4e", 0, 0, 0.1726], ["N", "4e", 0, 0, 0.3928]], "relaxed_in": "r²SCAN", "starting_structure": "a calculated one from the Alexandria database"}, "values": {"unscreened_plasma_energy_of_free_electrons_eV": 3.09, "least_unscreened_plasma_energy_over_polarisations_eV": 0.89, "polarisation_of_plasmon_and_onset": "across c", "lowest_plasmon_eV": 11.3, "interband_onset_eV": null, "reflectance_percent": {"450 nm": 32, "550 nm": 48, "633 nm": 53, "650 nm": 53}, "permittivity_at_633_nm": {"ε1": -3.7, "ε2": 9.0}, "interband_ε2": {"0.5 eV": 64, "0.75 eV": 43, "1 eV": 30, "1.25 eV": 19, "1.5 eV": 12, "2 eV": 8.6, "3 eV": 6.0, "5 eV": 7.6}, "plasmonic_quality_−ε1/ε2_at_633_nm": 0.42, "colour_CIELAB": {"L*": 74, "a*": 1, "b*": 17, "C*": 17}, "sunlight_absorbed_by_an_opaque_piece_percent": 43, "daylight_through_a_10_nm_film_percent": 49, "width_of_hyperbolic_range_eV": 0.0, "absorption_of_a_small_sphere_in_water_um2_per_um3": {"400 to 700 nm": 32, "700 to 1350 nm": 8.1}, "mean_interband_ε2_from_800_to_2500_nm": 32}, "ground_state": {"method": "r²SCAN", "program": "dft", "energy_above_hull_meV_per_atom": 87, "magnetic_order": "none"}, "notes_on_the_results": {"notes": ["The free electrons' plasma energy is 3.09 eV (3.7 across c and 0.9 along c). The plasmon is given for light polarised across c, where the crystal conducts best. That polarisation's ε₁ first rises through zero at 2.79 eV, but with an ε₂ of 4.6 that is too damped to count as a plasmon. With such a loss a zero counts only if its width is under a fifth of its energy, and this one's width is 1.78 eV. The lowest zero that is sharp, or has little loss, is the plasmon at 11.30 eV.", "Up to 8 eV, the mean ε₂ of the transitions between bands has a local peak of 8.3 at 4.8 eV. For light polarised across c, the ε₂ of the transitions between bands is already over 1 at 0.3 eV, the lowest energy that is looked at, so no onset is given. A clear window, in which it stays under 1 just above the plasmon, is looked for only where the plasmon lies under 5 eV.", "At 633 nm, depending on the polarisation, it reflects 55% across c and 48% along c, a contrast of 7 points.", "Between 0.5 and 5 eV, a small sphere of it in water absorbs with its most prominent peak at 2.36 eV, where its cross-section for each volume is 41 μm² per μm³ and ε is −2.4 + 5.2i for the polarisation that absorbs most. By 5 eV that cross-section has risen further, to 54. The sphere's plasmon needs ε₁ near −3.5 and a small ε₂.", "From 4.95 eV to 5.55 eV, ε₁ is negative for one polarisation and positive for another, and that is the widest of several such stretches. But to count as hyperbolic it has to be larger in size than ε₂ in both, and no such range is 0.05 eV wide. Within that stretch it comes nearest at 5.05 eV, where ε is 0.91 + 6.7i across c and −1.2 + 8.5i along c."]}, "run_times": {"this_property": ["r²SCAN single point with independent-particle optics (11 atoms, 243 k-points, 222 bands, k·p interpolation between the k-points): 2.6 min on 4 vCPUs (AMD EPYC)."]}}